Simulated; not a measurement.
{"material": "CuZn(110) on CdF₂(111) (fluorite structure)", "family": "metal films on oxides and halides", "design": {"metal": "CuZn(110)", "substrate": "CdF2(111)"}, "interface": "CuZn(110) on CdF₂(111) (fluorite structure)", "metal_structure": "caesium chloride", "model": "A clean film on a clean face, at 0 K. It is strained to a common cell with at least six of its atoms to a layer, and never to a smaller one or a multiple of that, even where the two lattices match, so it usually meets the face at many different sites. The work of adhesion is the work to part them, or twice the metal's surface energy if that is less. The contact angle follows from it by the Young–Dupré equation.", "method": "r²SCAN+rVV10 with PAW at 450 eV, in the DFT code. The learned potential PET-MAD searched for the face's reconstruction and the film's placing, and DFT relaxed the lowest that it found, with the ceramic's lower half held and the film's outer layers rigid. There is no dipole correction. Each material's crystal and surface energy, and an insulator's band edges, were calculated once beforehand, and aren't among this design's timed runs.", "check_against_measurements": {"summary": "The work of adhesion was compared with published wetting, mostly read at second hand (Harding 1970, Ogino 1973, Li 1992, Gladkikh 2015, and others). Nearly all is of liquid drops, whose works were divided by 0.78, the median ratio of the liquids' measured tensions to the calculated surface energies. On 46 pairs, changes were 0.73 J/m² off, against 0.84 for predicting none, but changes of substrate alone were no better than predicting none, and Fe, Co and Ni on silica came out about 1 J/m² too low. So the least change is supported only for a change of metal. A single contact angle, fitted to all pairs, does better, at 0.60. Pairs that reacted in the laboratory were left out, though some are allowed here, such as Ti on MgO. The angle was not scored, and the height and the barrier are unchecked. Three pairs that were found later, on Y₂O₃ and BaTiO₃, were missed by 0.4 to 0.6 J/m², and leave those figures nearly as they are. Only 16 of the listed crystals were compared, so the rest are unchecked, as are films of Sb, Bi and compounds.", "properties": {"work of adhesion": {"bar": "missed, with an error in a change of 0.73 J/m² where at most 0.45 was allowed, and 73% of signs right where 80% were needed", "least_change_taken_as_resolved": "0.8 J/m²"}}, "failed": {"a work of adhesion's change between two substrates": "an error in a change of 0.68 J/m², against a bar of 0.45 and 0.60 for predicting no change"}}, "warnings": ["A barrier below about 1 eV may be no barrier at all, since r²SCAN's Fermi level stops near its own conduction edge, which lies up to 0.8 eV below HSE06's.", "The film is perfectly ordered, and none of its elements is let gather at a face. Its contact angle is only formal."], "work_of_adhesion_J_per_m2": 0.72, "work_to_part_J_per_m2": 0.72, "work_to_part_before_sides_relax_J_per_m2": 1.01, "work_to_part_by_PET_MAD_J_per_m2": 0.61, "given_back_as_sides_relax_J_per_m2": {"film": 0.04, "ceramic": 0.26}, "contact_angle_degrees": 124, "metal_surface_energy_J_per_m2": 1.61, "ceramic_surface_energy_mean_of_both_faces_J_per_m2": 0.61, "first_layer_above_highest_ceramic_atom_angstrom": 1.93, "first_layer_to_nearest_ceramic_atom": {"Cu–F": {"least_angstrom": 2.18, "mean_angstrom": 2.66, "film_atoms": 8, "film_atoms_near_the_least": 2, "near_means_within_angstrom": 0.35}, "Cu–Cd": {"least_angstrom": 2.96, "mean_angstrom": 3.27, "film_atoms": 8, "film_atoms_near_the_least": 5, "near_means_within_angstrom": 0.35}, "Zn–F": {"least_angstrom": 2.06, "mean_angstrom": 2.46, "film_atoms": 8, "film_atoms_near_the_least": 4, "near_means_within_angstrom": 0.35}, "Zn–Cd": {"least_angstrom": 2.78, "mean_angstrom": 3.27, "film_atoms": 8, "film_atoms_near_the_least": 1, "near_means_within_angstrom": 0.35}}, "in_the_top_angstrom_of_a_cell_of_the_bare_face": "1 F and 1 Cd", "area_angstrom2": 99.7, "film_principal_strains": [0.0496, -0.0061], "angle_as_laid_between_film_shortest_in_plane_bond_and_face_shortest_repeat_degrees": 8.9, "k_mesh": [3, 3, 1], "electron_barrier_with_HSE06_edges_eV": 0.4, "ceramic_HSE06_gap_on_its_mesh_eV": 5.28, "barrier_range_over_the_middle_atoms_eV": 1.08, "barrier_definition": "The bulk's HSE06 conduction edge, lined up on the electrostatic potential at the slab's middle atoms, less the slab's r²SCAN+rVV10 Fermi level. The range is the span of those atoms' line-ups. That span is between single sites of a thin, relaxed slab, and isn't the mean's error. In 173 test designs the innermost atoms alone moved the mean by at most about 0.25 eV.", "bulk_HSE06_and_r2SCAN_edges_seconds_on_16_CPUs": 9, "crystals": ["CdF₂ is indexed in Fm-3m, with a = 5.364 Å, as DFT relaxed it. It started from the Crystallography Open Database's entry 9009006, which PET-MAD relaxed first.", "CuZn is indexed in Pm-3m, with a = 2.906 Å, as DFT relaxed it. It started from the Crystallography Open Database's entry 9008814, which PET-MAD relaxed first."], "structure_relaxed_by_PET_MAD": {"cell_angstrom": [[7.586, 6.57, 0.0], [-7.586, 6.57, 0.0], [0.0, 0.0, 27.388]], "elements": ["F", "F", "F", "F", "F", "F", "F", "F", "Cd", "Cd", "Cd", "Cd", "Cd", "Cd", "Cd", "Cd", "F", "F", "F", "F", "F", "F", "F", "F", "F", "F", "F", "F", "F", "F", "F", "F", "Cd", "Cd", "Cd", "Cd", "Cd", "Cd", "Cd", "Cd", "F", "F", "F", "F", "F", "F", "F", "F", "F", "F", "F", "F", "F", "F", "F", "F", "Cd", "Cd", "Cd", "Cd", "Cd", "Cd", "Cd", "Cd", "F", "F", "F", "F", "F", "F", "F", "F", "Zn", "Zn", "Zn", "Zn", "Zn", "Zn", "Zn", "Zn", "Cu", "Cu", "Cu", "Cu", "Cu", "Cu", "Cu", "Cu", "Zn", "Zn", "Zn", "Zn", "Zn", "Zn", "Zn", "Zn", "Cu", "Cu", "Cu", "Cu", "Cu", "Cu", "Cu", "Cu", "Zn", "Zn", "Zn", "Zn", "Zn", "Zn", "Zn", "Zn", "Cu", "Cu", "Cu", "Cu", "Cu", "Cu", "Cu", "Cu", "Zn", "Zn", "Zn", "Zn", "Zn", "Zn", "Zn", "Zn", "Cu", "Cu", "Cu", "Cu", "Cu", "Cu", "Cu", "Cu"], "positions_angstrom": [[-0.002, 8.758, 5.5], [-5.692, 5.473, 5.5], [1.894, 5.473, 5.5], [3.791, 8.758, 5.5], [-1.899, 5.473, 5.5], [-3.796, 8.758, 5.5], [5.688, 5.473, 5.5], [-0.002, 2.188, 5.5], [-1.899, 7.662, 6.283], [-0.002, 10.948, 6.283], [-0.002, 4.377, 6.283], [1.894, 7.662, 6.283], [-3.796, 4.377, 6.283], [-5.692, 7.662, 6.283], [3.791, 4.377, 6.283], [5.688, 7.662, 6.283], [-3.795, 6.568, 7.06], [-1.899, 9.853, 7.06], [-1.899, 3.282, 7.06], [-0.002, 6.568, 7.06], [1.894, 9.853, 7.06], [-0.002, 13.138, 7.06], [1.894, 3.282, 7.06], [3.791, 6.568, 7.06], [-1.897, 7.664, 8.609], [-0.001, 10.949, 8.609], [-0.001, 4.379, 8.609], [1.896, 7.664, 8.609], [-3.794, 4.379, 8.609], [-5.691, 7.664, 8.609], [3.792, 4.379, 8.609], [5.689, 7.664, 8.609], [-3.793, 6.57, 9.387], [-1.897, 9.855, 9.387], [-1.897, 3.285, 9.387], [-0.0, 6.57, 9.387], [1.897, 9.855, 9.387], [0.0, 0.0, 9.387], [1.897, 3.285, 9.387], [3.793, 6.57, 9.387], [-0.103, 8.768, 10.307], [-5.734, 5.538, 10.254], [1.937, 5.506, 10.259], [3.769, 8.693, 10.233], [-1.861, 5.514, 10.23], [-3.679, 8.756, 10.288], [5.691, 5.479, 10.192], [-0.011, 2.116, 10.248], [-3.766, 6.503, 11.805], [-1.847, 10.104, 12.31], [-1.942, 3.34, 11.697], [0.087, 6.592, 11.872], [1.852, 9.866, 11.709], [-0.123, 13.102, 12.212], [1.918, 3.202, 11.694], [3.848, 6.502, 12.156], [-0.016, 8.805, 12.583], [-5.657, 5.508, 12.492], [1.888, 5.408, 12.517], [3.734, 8.815, 12.457], [-1.848, 5.446, 12.526], [-3.715, 8.734, 12.52], [5.62, 5.648, 13.353], [0.017, 2.194, 12.489], [-1.879, 7.596, 13.362], [0.715, 10.811, 13.897], [0.024, 4.291, 13.327], [1.917, 7.818, 13.566], [-3.893, 4.29, 13.544], [-5.542, 7.66, 13.53], [3.276, 4.017, 13.734], [5.6, 8.236, 13.623], [1.266, 11.628, 15.715], [7.966, 9.323, 15.831], [5.251, 8.568, 15.612], [4.255, 12.726, 15.767], [3.19, 16.74, 15.705], [6.952, 13.392, 15.697], [-1.562, 10.991, 15.742], [2.223, 7.636, 15.61], [0.202, 9.192, 15.923], [-0.555, 13.357, 15.898], [4.285, 6.145, 15.838], [3.437, 10.28, 15.791], [2.148, 14.098, 15.678], [6.09, 11.022, 15.874], [5.18, 15.149, 15.883], [8.821, 11.78, 15.94], [1.836, 9.76, 17.731], [0.864, 13.917, 17.821], [-1.996, 13.022, 17.885], [4.639, 10.626, 17.867], [3.603, 14.661, 17.732], [7.448, 11.401, 17.895], [6.504, 15.527, 17.914], [10.368, 12.285, 17.791], [-0.099, 11.375, 17.788], [6.468, 8.907, 17.781], [3.736, 8.136, 17.583], [2.7, 12.207, 17.692], [1.83, 16.423, 17.784], [5.591, 13.094, 17.845], [4.59, 17.124, 17.773], [8.438, 13.894, 17.739], [1.293, 11.89, 19.833], [7.931, 9.426, 19.833], [5.086, 8.605, 19.833], [4.138, 12.711, 19.833], [3.19, 16.818, 19.833], [6.983, 13.533, 19.833], [-1.552, 11.069, 19.833], [2.242, 7.784, 19.833], [0.345, 9.426, 19.833], [-0.604, 13.533, 19.833], [4.138, 6.141, 19.833], [3.19, 10.248, 19.833], [2.241, 14.354, 19.833], [6.035, 11.069, 19.833], [5.086, 15.175, 19.833], [8.88, 11.89, 19.833], [1.767, 9.837, 21.888], [0.819, 13.943, 21.888], [-2.026, 13.122, 21.888], [4.612, 10.658, 21.888], [3.664, 14.764, 21.888], [7.457, 11.48, 21.888], [6.509, 15.586, 21.888], [10.302, 12.301, 21.888], [-0.129, 11.479, 21.888], [6.509, 9.016, 21.888], [3.664, 8.194, 21.888], [2.716, 12.301, 21.888], [1.767, 16.407, 21.888], [5.56, 13.122, 21.888], [4.612, 17.228, 21.888], [8.405, 13.943, 21.888]]}, "structure_relaxed_by_DFT": {"cell_angstrom": [[7.586, 6.57, 0.0], [-7.586, 6.57, 0.0], [0.0, 0.0, 27.388]], "elements": ["F", "F", "F", "F", "F", "F", "F", "F", "Cd", "Cd", "Cd", "Cd", "Cd", "Cd", "Cd", "Cd", "F", "F", "F", "F", "F", "F", "F", "F", "F", "F", "F", "F", "F", "F", "F", "F", "Cd", "Cd", "Cd", "Cd", "Cd", "Cd", "Cd", "Cd", "F", "F", "F", "F", "F", "F", "F", "F", "F", "F", "F", "F", "F", "F", "F", "F", "Cd", "Cd", "Cd", "Cd", "Cd", "Cd", "Cd", "Cd", "F", "F", "F", "F", "F", "F", "F", "F", "Zn", "Zn", "Zn", "Zn", "Zn", "Zn", "Zn", "Zn", "Cu", "Cu", "Cu", "Cu", "Cu", "Cu", "Cu", "Cu", "Zn", "Zn", "Zn", "Zn", "Zn", "Zn", "Zn", "Zn", "Cu", "Cu", "Cu", "Cu", "Cu", "Cu", "Cu", "Cu", "Zn", "Zn", "Zn", "Zn", "Zn", "Zn", "Zn", "Zn", "Cu", "Cu", "Cu", "Cu", "Cu", "Cu", "Cu", "Cu", "Zn", "Zn", "Zn", "Zn", "Zn", "Zn", "Zn", "Zn", "Cu", "Cu", "Cu", "Cu", "Cu", "Cu", "Cu", "Cu"], "positions_angstrom": [[-0.002, 8.758, 5.5], [-5.692, 5.473, 5.5], [1.894, 5.473, 5.5], [3.791, 8.758, 5.5], [-1.899, 5.473, 5.5], [-3.796, 8.758, 5.5], [5.688, 5.473, 5.5], [-0.002, 2.188, 5.5], [-1.899, 7.662, 6.283], [-0.002, 10.948, 6.283], [-0.002, 4.377, 6.283], [1.894, 7.662, 6.283], [-3.796, 4.377, 6.283], [-5.692, 7.662, 6.283], [3.791, 4.377, 6.283], [5.688, 7.662, 6.283], [-3.795, 6.568, 7.06], [-1.899, 9.853, 7.06], [-1.899, 3.282, 7.06], [-0.002, 6.568, 7.06], [1.894, 9.853, 7.06], [-0.002, 13.138, 7.06], [1.894, 3.282, 7.06], [3.791, 6.568, 7.06], [-1.897, 7.664, 8.609], [-0.001, 10.949, 8.609], [-0.001, 4.379, 8.609], [1.896, 7.664, 8.609], [-3.794, 4.379, 8.609], [-5.691, 7.664, 8.609], [3.792, 4.379, 8.609], [5.689, 7.664, 8.609], [-3.793, 6.57, 9.387], [-1.897, 9.855, 9.387], [-1.897, 3.285, 9.387], [0.0, 6.57, 9.387], [1.897, 9.855, 9.387], [0.0, 0.0, 9.387], [1.897, 3.285, 9.387], [3.793, 6.57, 9.387], [-0.065, 8.76, 10.211], [-5.712, 5.513, 10.157], [1.911, 5.5, 10.192], [3.787, 8.721, 10.137], [-1.866, 5.501, 10.19], [-3.729, 8.745, 10.172], [5.689, 5.488, 10.09], [-0.021, 2.146, 10.191], [-3.752, 6.485, 11.719], [-1.863, 10.074, 11.904], [-1.953, 3.355, 11.676], [0.043, 6.6, 11.781], [1.861, 9.838, 11.628], [-0.102, 13.082, 11.887], [1.922, 3.222, 11.624], [3.862, 6.486, 11.864], [-0.024, 8.808, 12.552], [-5.654, 5.505, 12.41], [1.886, 5.464, 12.5], [3.757, 8.78, 12.376], [-1.854, 5.446, 12.63], [-3.743, 8.737, 12.422], [5.658, 5.553, 13.028], [0.022, 2.167, 12.472], [-1.923, 7.709, 13.216], [0.492, 10.878, 13.599], [0.08, 4.283, 13.208], [1.967, 7.74, 13.341], [-3.995, 4.24, 13.413], [-5.595, 7.658, 13.286], [3.436, 4.108, 13.507], [5.609, 8.023, 13.402], [1.22, 11.598, 15.498], [7.932, 9.276, 15.56], [5.21, 8.521, 15.401], [4.238, 12.67, 15.494], [3.177, 16.688, 15.467], [6.948, 13.335, 15.431], [-1.576, 10.935, 15.512], [2.205, 7.601, 15.405], [0.189, 9.138, 15.65], [-0.583, 13.327, 15.622], [4.255, 6.093, 15.575], [3.35, 10.201, 15.533], [2.14, 14.067, 15.451], [6.053, 10.979, 15.569], [5.162, 15.1, 15.59], [8.82, 11.729, 15.646], [1.793, 9.722, 17.461], [0.833, 13.878, 17.55], [-2.022, 13.012, 17.6], [4.619, 10.604, 17.571], [3.594, 14.647, 17.452], [7.414, 11.369, 17.593], [6.463, 15.504, 17.625], [10.326, 12.261, 17.51], [-0.137, 11.347, 17.553], [6.46, 8.897, 17.53], [3.702, 8.118, 17.38], [2.7, 12.187, 17.441], [1.787, 16.385, 17.523], [5.568, 13.082, 17.57], [4.56, 17.123, 17.527], [8.375, 13.84, 17.498], [1.263, 11.867, 19.551], [7.901, 9.404, 19.551], [5.056, 8.582, 19.551], [4.108, 12.689, 19.551], [3.16, 16.795, 19.551], [6.953, 13.51, 19.551], [-1.582, 11.046, 19.551], [2.212, 7.761, 19.551], [0.315, 9.404, 19.551], [-0.634, 13.51, 19.551], [4.108, 6.119, 19.551], [3.16, 10.225, 19.551], [2.211, 14.331, 19.551], [6.005, 11.046, 19.551], [5.056, 15.152, 19.551], [8.85, 11.867, 19.551], [1.737, 9.814, 21.606], [0.789, 13.92, 21.606], [-2.056, 13.099, 21.606], [4.582, 10.636, 21.606], [3.634, 14.742, 21.606], [7.427, 11.457, 21.606], [6.479, 15.563, 21.606], [10.272, 12.278, 21.606], [-0.159, 11.457, 21.606], [6.479, 8.993, 21.606], [3.634, 8.172, 21.606], [2.686, 12.278, 21.606], [1.737, 16.384, 21.606], [5.53, 13.099, 21.606], [4.582, 17.206, 21.606], [8.375, 13.92, 21.606]]}, "notes_on_the_results": {"warnings": ["The ceramic's top, from which the height is taken, is at its highest F, and 0.32 Å above the bare face's. Of the atoms in its outer 1 Å, 4 of 8 F have risen by 0.13 to 0.32 Å, 2 of 8 Cd have risen by 0.14 to 0.54 Å and 1 of 8 Cd has sunk by 0.11 Å. The rest have kept their heights within 0.1 Å."]}, "run_times": ["search of a film's placings with PET-MAD (136 atoms): 170 s on 16 vCPUs (AMD EPYC).", "r²SCAN+rVV10 relaxation of a slab, 5 runs (64 to 136 atoms): 54 to 643 s each on 16 vCPUs (AMD EPYC, Intel Xeon).", "r²SCAN+rVV10 levels of a slab (136 atoms): 147 s on 16 vCPUs (Intel Xeon)."]}